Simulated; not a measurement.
{"formula": "BaAg2SiF8", "space_group": "P2/m", "property": "lattice thermal conductivity", "of": {"temperature_K": 300}, "method": {"name": "harmonic phonons by finite displacements in r²SCAN", "program": "Our DFT code for the forces and phonopy 4.13 for the interpolation, with our own scripts for the force constants and sums", "known_error": "In our tests of r²SCAN, 11 of 136 crystals with a measured structure had an imaginary mode, and in 7 crystals whose lowest mode was at 20i to 73i cm⁻¹, VASP's lay within 9 cm⁻¹ of it."}, "notes": ["Wavevectors q are in the reciprocal axes of the conventional cell.", "The remaining notes are on the crystal's structure and ground state.", "r²SCAN puts Cu's and Ag's filled d levels too high, so such a compound's gap is typically 1 to 2 eV too narrow, and can close."], "caution": "Some of these results are doubtful; see the notes after them.", "values": {"conductivity_W_per_m_K": null}, "structure": {"cell": {"a": 4.497, "b": 7.4, "c": 5.421, "beta": 98.99}, "sites": [["Ag", "2i", 0, 0.2618, 0], ["Ba", "1g", 0.5, 0, 0.5], ["Si", "1h", 0.5, 0.5, 0.5], ["F", "2m", 0.0488, 0, 0.7603], ["F", "2n", 0.1703, 0.5, 0.302], ["F", "4o", 0.375, 0.3348, 0.677]], "relaxed_in": "r²SCAN", "starting_structure": "a calculated one from the Alexandria database"}, "ground_state": {"method": "r²SCAN", "program": "our DFT code", "energy_above_hull_meV_per_atom": 95, "magnetic_order": "none"}, "notes_on_the_results": {"notes": ["No conductivity was calculated, since the Boltzmann equation needs every phonon to be real.", "There are imaginary modes at 3 of the 8 wavevectors that were calculated. The lowest calculated mode is 19i cm⁻¹ at q = (0, 1/2, 1/2). It has 72% of its kinetic energy on Ba and 27% on F. F moves furthest. So the crystal would probably distort at 0 K, unless zero-point motion prevents it. Heat can make such a structure stable, which harmonic phonons can't show."]}, "run_times": {"this_property": ["Our DFT code, r²SCAN single point, 27 runs (12 atoms, 96 k-points): 19 to 24 s each on 4 vCPUs (AMD EPYC), summing to 10 min.", "Our DFT code, r²SCAN single point, 77 runs (24 atoms, 48 k-points): 9 to 15 s each on 16 vCPUs (AMD EPYC), summing to 16 min.", "Our DFT code, r²SCAN DFPT permittivity and Born charges with their ground state (12 atoms, 80 k-points, further k-points of its own for the field's response): 28 s on 16 vCPUs (AMD EPYC).", "phonopy, phonon spectrum and thermal properties from given force constants (12 atoms): 8 s on 4 vCPUs (Intel Xeon).", "phonopy, phonon density of states from given force constants (12 atoms): 3 s on 4 vCPUs (Intel Xeon).", "Together these used 5.2 vCPU-hours."]}}